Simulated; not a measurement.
{"formula": "CaMgAu4Zn2", "space_group": "R-3m", "property": "relaxed structure and formation energy", "method": {"name": "r²SCAN", "program": "dft", "known_error": "On alloys and other crystals with few anions or none in our tests, it missed measured formation enthalpies by 0.05 eV per atom and volumes by 1.5% on average. Its competing phases and elements may have used any of our builds. Put on one zero, their energies agreed within 0.13 meV per atom in nine of ten, but about one magnetic run in fifty ended in another state."}, "notes": ["A learned potential took the relaxation's first steps, and DFT finished it. No distortion of lower symmetry was looked for, except any that an order of spins or orbitals brings, so the crystal may be unstable against one.", "The values with spin–orbit coupling rest on a further run, with no atom moved. All the others leave it out.", "The hull is built from a list of measured and predicted phases of these elements, in the same method. Most of those were relaxed by a learned potential and then loosely by DFT, which in a few left the potential's cell as it was.", "In our tests the cohesive energies of 22 transition metals missed by 0.4 eV per atom on average, and a compound carries its elements' errors in proportion.", "The states at the Fermi level are averaged over about 0.1 eV.", "A label such as Au1 counts that element's sites, in the structure's order.", "Our list of phases has no other structure of this formula, so none was compared."], "values": {"formation_energy_eV_per_atom": -0.482, "energy_above_hull_meV_per_atom": 69, "cohesive_energy_eV_per_atom": 3.04, "band_gap_eV": 0.0, "states_at_fermi_level_per_eV_per_atom": 0.31, "unenhanced_sommerfeld_coefficient_mJ_per_K2_per_mol_of_atoms": 0.74, "density_g_per_cm3": 10.95, "volume_Å3_per_atom": 18.64, "magnetic_order": "none", "formation_energy_with_spin_orbit_eV_per_atom": -0.486, "band_gap_with_spin_orbit_eV": 0.0, "states_at_fermi_level_with_spin_orbit_per_eV_per_atom": 0.32, "dimensions_of_bonding": 3, "is_polar": false, "nearest_neighbours_Å": {"Mg–Au": 2.64, "Au–Zn": 2.68, "Ca–Au": 3.06}, "neighbours": {"Ca": "8 Au (6 at 3.06 and 2 at 3.27 Å) and 6 Zn at 3.48 Å", "Mg": "8 Au (2 at 2.64 and 6 at 2.78 Å) [cube]", "Au1": "4 Zn (3 at 2.76 and 1 at 2.95 Å), 3 Mg at 2.78 Å, 6 Au (3 at 3.07 and 3 at 3.28 Å) and 1 Ca at 3.27 Å", "Au2": "1 Mg at 2.64 Å, 3 Zn at 2.68 Å, 3 Ca at 3.06 Å and 3 Au at 3.07 Å", "Zn": "7 Au (3 at 2.68, 3 at 2.76 and 1 at 2.95 Å), 3 Mg at 3.24 Å and 3 Ca at 3.48 Å"}, "lowest_mixture_of_other_formulas": [{"formula": "Ca2Au6Zn3", "space_group": "R-3c", "share_of_atoms": 0.619, "formation_energy_eV_per_atom": -0.567, "structure_is_by_analogy": true}, {"formula": "MgAu", "space_group": "Pm-3m", "share_of_atoms": 0.25, "formation_energy_eV_per_atom": -0.61, "structure_is_from": "the Materials Project"}, {"formula": "CaAu4Zn9", "space_group": "I4/mcm", "share_of_atoms": 0.087, "formation_energy_eV_per_atom": -0.314, "structure_is_by_analogy": true}, {"formula": "CaAu2Zn4", "space_group": "P4_2/mnm", "share_of_atoms": 0.044, "formation_energy_eV_per_atom": -0.439, "structure_is_from": "Alexandria"}], "energy_above_that_mixture_meV_per_atom": 69}, "structure": {"cell": {"a": 4.489, "c": 25.631}, "sites": [["Ca", "3a", 0, 0, 0], ["Mg", "3b", 0, 0, 0.5], ["Au", "6c", 0, 0, 0.1275], ["Au", "6c", 0, 0, 0.3968], ["Zn", "6c", 0, 0, 0.2427]], "relaxed_in": "r²SCAN", "before_relaxation": {"source": "a calculated one from the Alexandria database", "space_group": "R-3m", "cell": {"a": 4.563, "c": 25.481}, "sites": [["Ca", "3a", 0, 0, 0], ["Mg", "3b", 0, 0, 0.5], ["Au", "6c", 0, 0, 0.1267], ["Au", "6c", 0, 0, 0.3946], ["Zn", "6c", 0, 0, 0.2442]]}}, "notes_on_the_results": {"notes": ["The formation energy is relative to fcc Ca, hcp Mg, fcc Au and hcp Zn.", "No lower state came from starting with parallel spins."]}, "run_times": {"relaxation_and_ground_state": ["The learned potential PET-MAD, first guess at the structure, which DFT may not use (8 atoms): 10 s on 4 vCPUs (AMD EPYC).", "r²SCAN single point, 5 runs (8 atoms): from 9 s (64 k-points, spin-polarised) to 15 s (722 k-points) on 4 vCPUs (AMD EPYC), summing to 59 s.", "r²SCAN relaxation, 2 runs (8 atoms): 13 s (338 k-points, 6 steps) and 15 s (722 k-points, 5 steps) on 16 vCPUs (AMD EPYC).", "r²SCAN single point with band energies (8 atoms, 392 k-points, bands at 156 k-points): 11 s on 16 vCPUs (AMD EPYC).", "r²SCAN single point with density of states (8 atoms, 196 k-points, 1,568-point k-mesh for the density of states): 13 s on 4 vCPUs (AMD EPYC).", "r²SCAN+SOC single point with density of states (8 atoms, 196 k-points, 1,568-point k-mesh for the density of states): 26 s on 16 vCPUs (AMD EPYC).", "Together these used 23 vCPU-minutes."]}}